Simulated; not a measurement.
{"material": "amorphous La₀.₈Sc₀.₂O₁.₀₉N₀.₂₇ on GaN", "family": "amorphous insulators on GaN and silicon carbide", "design": {"channel": "GaN", "host": "La", "guest": "Sc", "share": 0.2, "nitrogen": 0.2}, "what": "one cell of amorphous La₀.₈Sc₀.₂O₁.₀₉N₀.₂₇", "formula": "La32Sc8N10O45", "method": "Quenched from the melt with the learned potential PET-MAD, which also gave the vibrations, and relaxed with its cell in r²SCAN (our DFT code). The gap with vibrations is from one snapshot, so its difference from the gap at rest is noisy. A gap is at Γ. It passes over one filled level for every 20 anions, and up to as many empty ones that are spread over fewer than ten atoms. The optical permittivity is from r²SCAN in VASP.", "check_against_measurements": {"summary": "Barriers for holes were compared with 18 photoemission values from three groups, mostly of simple oxides on GaN. A change of insulator within one group's values was 0.63 eV off, against 1.03 eV for predicting no change, but among the metal oxides alone it was hardly better than predicting no change. Barriers for electrons failed the same check (1.6 eV off, no better than no change), and oxynitrides, the interface's own dipole and the other properties are unchecked.", "properties": {"barrier for holes": {"bar": "missed, with an error in a change of 0.63 eV, where 0.5 was allowed and predicting no change gives 1.03", "least_change_taken_as_resolved": "0.65 eV"}}, "failed": {"barrier for electrons": "an error in a change of 1.63 eV, against a bar of 0.50 and 1.60 for predicting no change"}}, "known_limit": "Against 12 measured cases on GaN and SiC, ten of this method's conduction edges were within about 0.8 eV, as often high as low. MgO's was about 3 eV too low, and that of an oxide of Al and Ti 1.5 eV too high. So a change in the barrier for electrons between insulators was no better than predicting none.", "caveats": ["By our own rule, a cell is partly crystallised if its cations' strongest Bragg peak is over half a perfect crystal's. Glassy ones have 0.15 to 0.4 of it, and some lie between.", "The hybrid's gaps of these glasses can miss those of real films by about 2 eV either way. Silica's is 9.9 eV against a measured 8.9 (Afanas'ev and Stesmans, 2000), and MgO's barriers on GaN are 2.3 eV for holes and 0.1 for electrons, against a measured 1.2 and 2.8 (Supardan and colleagues, 2019)."], "quench_ps": 13.8, "partly_crystallised": false, "density_g_cm3": 5.73, "optical_permittivity_zz": 4.813, "gap_ev": {"r2scan": 2.614, "hse06": 3.384, "dielectric_dependent_pbe0": 3.802, "dielectric_dependent_pbe0_with_vibrations": 3.751}, "cations": {"La": {"anions_around": 5.906, "median_bond_angstrom": 2.456}, "Sc": {"anions_around": 5.375, "median_bond_angstrom": 2.154}}, "largest_force_left_ev_angstrom": 0.042, "structure_from_learned_potential": {"lattice_angstrom": [[11.755, 0.0, 0.0], [0.0, 11.755, 0.0], [0.0, 0.0, 11.755]], "sites_fractional": [["La", 0.9541, 0.6893, 0.177], ["O", 0.8272, 0.601, 0.3178], ["La", 0.7173, 0.2306, 0.3239], ["La", 0.4968, 0.1459, 0.6428], ["O", 0.8339, 0.4637, 0.6748], ["La", 0.7086, 0.6006, 0.7388], ["La", 0.0226, 0.9599, 0.0319], ["O", 0.9811, 0.8796, 0.2392], ["O", 0.0848, 0.6186, 0.318], ["Sc", 0.9556, 0.1824, 0.4868], ["O", 0.1191, 0.0741, 0.1692], ["O", 0.1897, 0.9079, 0.9449], ["O", 0.3751, 0.9207, 0.2143], ["La", 0.4425, 0.0717, 0.3493], ["O", 0.0758, 0.29, 0.0968], ["La", 0.0141, 0.6958, 0.4834], ["O", 0.3068, 0.1414, 0.707], ["La", 0.5644, 0.873, 0.1596], ["O", 0.8807, 0.1041, 0.3383], ["N", 0.0745, 0.3828, 0.8576], ["O", 0.4401, 0.5414, 0.3611], ["Sc", 0.2185, 0.2898, 0.792], ["O", 0.48, 0.9698, 0.535], ["La", 0.7761, 0.7941, 0.9516], ["La", 0.5572, 0.7792, 0.5327], ["Sc", 0.9809, 0.1778, 0.2087], ["O", 0.6794, 0.0738, 0.7556], ["La", 0.3105, 0.6041, 0.7196], ["N", 0.5792, 0.4154, 0.0494], ["N", 0.0655, 0.2347, 0.6311], ["O", 0.9936, 0.4854, 0.4784], ["La", 0.4346, 0.4135, 0.2028], ["N", 0.82, 0.2673, 0.906], ["N", 0.2935, 0.4081, 0.6694], ["La", 0.4804, 0.3727, 0.8604], ["O", 0.1793, 0.7966, 0.4381], ["N", 0.9131, 0.9849, 0.8415], ["N", 0.6184, 0.0671, 0.2319], ["Sc", 0.0315, 0.0801, 0.7241], ["La", 0.6306, 0.6107, 0.2854], ["O", 0.8104, 0.2717, 0.4989], ["Sc", 0.2659, 0.0161, 0.8317], ["La", 0.7944, 0.4167, 0.0407], ["O", 0.1123, 0.6498, 0.6596], ["O", 0.13, 0.1395, 0.8821], ["La", 0.1605, 0.4815, 0.0046], ["O", 0.4088, 0.0661, 0.946], ["O", 0.5437, 0.7825, 0.9736], ["La", 0.4895, 0.4278, 0.5252], ["O", 0.4719, 0.6384, 0.1432], ["O", 0.6359, 0.4128, 0.3524], ["O", 0.4904, 0.5683, 0.8397], ["La", 0.81, 0.9128, 0.6684], ["N", 0.3037, 0.336, 0.9463], ["O", 0.8593, 0.3174, 0.2193], ["O", 0.0712, 0.2444, 0.3653], ["O", 0.1977, 0.7544, 0.1589], ["La", 0.2566, 0.1826, 0.0663], ["O", 0.217, 0.6543, 0.8965], ["La", 0.5634, 0.1549, 0.0649], ["O", 0.6096, 0.7994, 0.3426], ["O", 0.9187, 0.0563, 0.5954], ["O", 0.2541, 0.0444, 0.4369], ["O", 0.1388, 0.9482, 0.7109], ["La", 0.1762, 0.9272, 0.2857], ["La", 0.7694, 0.2681, 0.7053], ["N", 0.4435, 0.2372, 0.4737], ["La", 0.043, 0.4282, 0.2793], ["Sc", 0.557, 0.5989, 0.9956], ["O", 0.9645, 0.7705, 0.9918], ["La", 0.3164, 0.7799, 0.0147], ["O", 0.381, 0.714, 0.5696], ["La", 0.5394, 0.9279, 0.8367], ["La", 0.279, 0.6496, 0.3087], ["Sc", 0.0008, 0.2521, 0.9437], ["O", 0.3603, 0.8838, 0.7754], ["La", 0.2829, 0.8978, 0.5772], ["N", 0.5839, 0.3301, 0.6873], ["O", 0.4157, 0.2114, 0.1846], ["O", 0.9055, 0.1126, 0.0623], ["O", 0.641, 0.7998, 0.7178], ["O", 0.9746, 0.5109, 0.0973], ["O", 0.2429, 0.4693, 0.2076], ["La", 0.7968, 0.4744, 0.4714], ["O", 0.8663, 0.735, 0.7633], ["O", 0.7246, 0.5987, 0.9489], ["O", 0.668, 0.9899, 0.9901], ["La", 0.2312, 0.235, 0.5132], ["La", 0.0618, 0.7746, 0.8114], ["La", 0.8081, 0.9152, 0.3215], ["O", 0.8518, 0.825, 0.4893], ["Sc", 0.7954, 0.0876, 0.917], ["O", 0.7551, 0.7844, 0.1498], ["O", 0.6419, 0.5903, 0.5436], ["La", 0.0383, 0.4461, 0.6709]]}, "structure_after_r2scan": {"lattice_angstrom": [[11.696, -0.144, 0.107], [-0.144, 11.892, 0.019], [0.107, 0.019, 11.805]], "sites_fractional": [["La", 0.965, 0.6904, 0.1771], ["O", 0.831, 0.6027, 0.3264], ["La", 0.7165, 0.2286, 0.325], ["La", 0.4878, 0.1338, 0.6387], ["O", 0.825, 0.4623, 0.6794], ["La", 0.7049, 0.6035, 0.7406], ["La", 0.0336, 0.9649, 0.0229], ["O", 0.9803, 0.8818, 0.2366], ["O", 0.0858, 0.612, 0.3203], ["Sc", 0.9522, 0.1807, 0.4884], ["O", 0.1232, 0.0769, 0.1674], ["O", 0.2102, 0.9138, 0.9427], ["O", 0.374, 0.9098, 0.2057], ["La", 0.4349, 0.0784, 0.3439], ["O", 0.0743, 0.2908, 0.0959], ["La", 0.0136, 0.6897, 0.4837], ["O", 0.2992, 0.1589, 0.7052], ["La", 0.5692, 0.8765, 0.1651], ["O", 0.8771, 0.1017, 0.3396], ["N", 0.0685, 0.3856, 0.8607], ["O", 0.4389, 0.5443, 0.3695], ["Sc", 0.2131, 0.2958, 0.7866], ["O", 0.4805, 0.9695, 0.511], ["La", 0.7805, 0.7907, 0.9582], ["La", 0.5538, 0.7793, 0.5349], ["Sc", 0.9812, 0.1742, 0.2079], ["O", 0.6855, 0.0661, 0.7625], ["La", 0.3082, 0.5942, 0.7204], ["N", 0.5812, 0.418, 0.0506], ["N", 0.06, 0.2368, 0.6344], ["O", 0.9875, 0.4825, 0.4823], ["La", 0.4395, 0.417, 0.2097], ["N", 0.8117, 0.2619, 0.9109], ["N", 0.2808, 0.4109, 0.6538], ["La", 0.4857, 0.3635, 0.8655], ["O", 0.1803, 0.7933, 0.4317], ["N", 0.9175, 0.9849, 0.8418], ["N", 0.6134, 0.0697, 0.2301], ["Sc", 0.0356, 0.079, 0.7244], ["La", 0.6408, 0.6149, 0.2858], ["O", 0.8073, 0.2677, 0.5018], ["Sc", 0.2747, 0.031, 0.8285], ["La", 0.7952, 0.4197, 0.0389], ["O", 0.1101, 0.6474, 0.6618], ["O", 0.1276, 0.1425, 0.8823], ["La", 0.1601, 0.4813, 0.0047], ["O", 0.4149, 0.0879, 0.941], ["O", 0.5384, 0.7796, 0.979], ["La", 0.4858, 0.4212, 0.5295], ["O", 0.4575, 0.6273, 0.1415], ["O", 0.6369, 0.4127, 0.3506], ["O", 0.4976, 0.5583, 0.8374], ["La", 0.8151, 0.909, 0.672], ["N", 0.3002, 0.3437, 0.9354], ["O", 0.8577, 0.3108, 0.2144], ["O", 0.0668, 0.2445, 0.3649], ["O", 0.1855, 0.7504, 0.1595], ["La", 0.257, 0.1928, 0.0629], ["O", 0.2194, 0.6562, 0.896], ["La", 0.5682, 0.1584, 0.0654], ["O", 0.6147, 0.7971, 0.3454], ["O", 0.9251, 0.0513, 0.5946], ["O", 0.247, 0.0426, 0.4338], ["O", 0.1446, 0.9489, 0.7143], ["La", 0.1755, 0.9254, 0.2818], ["La", 0.7632, 0.2627, 0.709], ["N", 0.4393, 0.2345, 0.473], ["La", 0.0399, 0.4254, 0.2805], ["Sc", 0.5528, 0.5963, 0.9955], ["O", 0.9702, 0.7741, 0.9919], ["La", 0.3169, 0.7775, 0.0254], ["O", 0.3764, 0.721, 0.5827], ["La", 0.5474, 0.9284, 0.8431], ["La", 0.2817, 0.6451, 0.307], ["Sc", 0.9973, 0.2514, 0.9464], ["O", 0.3871, 0.9426, 0.7425], ["La", 0.2796, 0.8999, 0.5707], ["N", 0.5772, 0.3154, 0.6874], ["O", 0.4161, 0.2171, 0.1792], ["O", 0.912, 0.1105, 0.0592], ["O", 0.6399, 0.8016, 0.7166], ["O", 0.9734, 0.5121, 0.0999], ["O", 0.2428, 0.4638, 0.2108], ["La", 0.7905, 0.4708, 0.4772], ["O", 0.869, 0.7352, 0.7651], ["O", 0.7222, 0.6013, 0.9497], ["O", 0.6718, 0.9854, 0.9967], ["La", 0.2264, 0.239, 0.5129], ["La", 0.0661, 0.7718, 0.811], ["La", 0.8125, 0.9107, 0.3282], ["O", 0.8574, 0.8223, 0.4916], ["Sc", 0.7981, 0.0832, 0.9196], ["O", 0.7547, 0.7708, 0.1528], ["O", 0.6394, 0.5907, 0.5484], ["La", 0.0311, 0.4438, 0.6719]]}, "run_times": ["r²SCAN and HSE06 on the channel's crystal in our DFT code (4 atoms): 11 s on 16 vCPUs (Intel Xeon).", "melt, quench and vibrations of the glass with PET-MAD, 6 runs (95 atoms): 1,102 to 1,860 s each on 4 vCPUs (AMD EPYC, Intel Xeon).", "r²SCAN relaxation of the glass in our DFT code, 6 runs (95 atoms): 189 to 682 s each on 16 vCPUs (AMD EPYC, Intel Xeon).", "levels of the glass in our DFT code, once with HSE06 and twice with dielectric-dependent PBE0, 6 runs (95 atoms): 305 to 1,745 s each on 16 vCPUs (AMD EPYC, Intel Xeon).", "melt and quench of the insulator on the channel with PET-MAD, 10 runs (273 atoms): 618 to 2,883 s each on 16 vCPUs (AMD EPYC, Intel Xeon).", "r²SCAN relaxation of the stack in our DFT code, 10 runs (363 atoms): 560 to 1,389 s each on 16 vCPUs (AMD EPYC, Intel Xeon)."]}